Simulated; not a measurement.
{"material": "amorphous SiO₂/largely crystalline HfO₂ with an oxide layer of 75% Zr and 25% Lu", "family": "dipole layers between amorphous silica and largely crystalline hafnia", "design": {"dopant": "Zr", "codopant": "Lu", "share": 25}, "added_cations_1e14_per_cm2": {"Lu": 1.81, "Zr": 5.44}, "method": "Learned potentials made this structure. NEP89 quenched the two films, and PET-MAD relaxed them, and then, with every mass set to 25 u, melted the middle of the stack at 5000 K, held it at 3200 K for 4.5 ps, cooled it to 1400 K in 9 ps and then to 100 K, and relaxed it. r²SCAN at 500 eV (PAW, Γ point, dipole correction) then relaxed it for up to 12 steps, towards 0.12 eV/Å. Atoms tagged 0 stayed where the potentials put them, and those tagged 2 moved as one body. The undoped stacks' and crystalline oxides' values were calculated beforehand in the DFT code, with the same PAW files. A threshold shift is the vacuum step of a blank, which is the same stack with a layer of HfO₂, less this stack's.", "check_against_measurements": "This method missed its check: for six elements, differences between mean shifts were 0.32 V off, where 0.25 was allowed and predicting no change gives 0.44. That supports a large change's direction, and not its size. The other quantities are unchecked. No measured shift was compared for Lu. No measured shift was compared for Zr.", "limits": "There is no silicon channel, gate metal or fixed charge, and the layer was put at the interface by hand. The potentials have no explicit long-range electrostatics. PET-MAD's energies favour large dipoles more than r²SCAN's do, so it probably exaggerates differences between layers. The slab's free faces can set its gap. The melt's height is fixed by an assumed volume for each oxide, which the added thickness mostly repeats.", "note": "This is one small glass. Its step scatters from glass to glass by 0.6 to 1.2 V, depending on the layer, so only the mean of many is a prediction. A state's shares are as the DFT code divides it among the atoms, and another division would give other shares.", "zero_of_the_shifts": "The blank only adds HfO₂ to HfO₂, which should shift nothing, yet its vacuum step lies 0.26 ± 0.05 V from that of the stack with no layer, for an unknown cause. So the zero of these shifts is unsure by about that much, and those from the blank were mostly more negative than the measured ones. This layer's mean shift is negative from the blank and positive from the stack with no layer, so the calculation doesn't show which way it moves a threshold.", "threshold_shift_of_all_cells_V": {"mean": -0.093, "standard_error": 0.061, "cells": 127, "mean_from_the_stack_with_no_layer": 0.165}, "r2SCAN": {"vacuum_step_hafnia_less_silica_eV": -0.336, "slab_gap_eV": 4.041, "highest_filled_state_shares": {"O": 0.96, "Si": 0.0, "Hf": 0.04, "Zr": 0.0, "Lu": 0.0}, "lowest_empty_state_shares": {"O": 0.35, "Si": 0.02, "Hf": 0.02, "Zr": 0.58, "Lu": 0.03}, "threshold_shift_V": -1.157, "largest_force_left_eV_per_angstrom": 0.106, "dopants": {"Lu": {"effective_coordination_number": 5.24, "oxygen_bond_angstrom": 2.213, "share_of_its_oxygens_on_Si": 0.55, "share_of_its_oxygens_on_Hf": 0.27}, "Zr": {"effective_coordination_number": 5.25, "oxygen_bond_angstrom": 2.092, "share_of_its_oxygens_on_Si": 0.15, "share_of_its_oxygens_on_Hf": 0.73}}, "Si_O_Si_bridges": 45, "oxygens_on_one_Si": 6, "O_O_bonds": 0}, "HSE06_on_that_structure": {"vacuum_step_hafnia_less_silica_eV": -0.377, "slab_gap_eV": 5.149}, "structure_from_the_learned_potentials": {"cell_angstrom": [10.5, 10.5, 29.0], "elements": "O Si Si O O Si Si O O Si O O Si O O O O O Si O O O O O O O O O Si O O Si O O O Si Si O O O Si O O O Si O O Si O O Si Si Si O Si O O O O Si O O Si Si Si O Si Si O O O O Hf Hf O Hf Hf O O O Hf Hf O O O O O O O O O O Hf O O O Hf Hf Hf O O O O O O Hf O Hf O O O O O O O O O Hf Hf Hf O O O Hf O O O Hf O O Hf Hf Hf O O Hf O O Hf O O Hf O Hf Zr O O Zr Lu Lu Zr O Zr O O O Zr O O Zr O O O O O O O", "tags": "10001011111010010011000010101010111011110000100001011100011010100010011012111211221212221212222112122111222112121122222121111112121121222211112211111111111111111111111", "positions_angstrom": [[10.174, 0.07, 9.964], [2.773, 7.508, 6.084], [5.548, 6.995, 6.888], [3.584, 1.217, 7.829], [2.564, 2.656, 9.974], [3.217, 6.475, 8.595], [10.121, 5.008, 10.653], [5.026, 6.284, 12.259], [3.455, 0.257, 10.334], [4.172, 10.35, 11.733], [7.591, 2.634, 9.266], [2.497, 7.604, 7.684], [2.187, 3.308, 11.439], [8.548, 8.969, 5.926], [0.393, 4.509, 6.663], [0.134, 9.212, 12.143], [6.854, 7.806, 7.4], [10.115, 5.268, 9.026], [3.626, 1.568, 9.418], [3.339, 9.074, 12.149], [9.142, 8.653, 8.497], [6.147, 5.694, 6.127], [2.276, 0.732, 5.697], [8.913, 0.657, 7.464], [1.026, 4.38, 11.094], [10.33, 0.14, 5.319], [9.713, 1.492, 12.083], [8.212, 4.478, 7.37], [9.765, 10.437, 11.552], [4.796, 1.503, 5.547], [8.983, 3.957, 11.254], [2.027, 4.667, 6.617], [3.367, 6.256, 10.194], [8.275, 9.889, 11.914], [5.11, 2.086, 9.827], [0.05, 9.358, 8.917], [6.062, 3.31, 9.398], [3.802, 2.695, 14.78], [5.704, 9.929, 11.465], [1.681, 7.26, 12.545], [6.69, 4.342, 6.827], [7.545, 0.778, 5.203], [4.416, 7.71, 5.932], [2.776, 3.269, 6.207], [7.068, 0.171, 11.212], [5.593, 3.934, 7.97], [2.401, 5.958, 5.649], [9.656, 5.201, 7.479], [9.346, 6.672, 6.868], [7.114, 1.743, 11.835], [8.824, 0.057, 5.932], [4.476, 5.407, 11.081], [0.561, 7.778, 11.444], [0.859, 8.265, 9.887], [1.202, 10.078, 6.024], [2.55, 5.073, 8.105], [4.798, 6.534, 8.249], [10.029, 6.51, 11.319], [8.047, 3.178, 13.599], [6.364, 1.635, 5.96], [5.715, 4.528, 10.421], [6.475, 1.238, 7.542], [8.558, 2.658, 12.168], [3.366, 1.736, 6.314], [7.773, 1.135, 8.526], [0.888, 9.844, 7.615], [2.634, 8.332, 13.374], [8.456, 7.984, 7.192], [6.737, 3.186, 5.715], [3.506, 4.267, 11.918], [7.433, 0.078, 9.653], [1.851, 8.677, 5.431], [4.602, 3.304, 19.758], [4.636, 2.254, 23.371], [8.158, 1.809, 17.927], [8.308, 3.143, 19.652], [0.941, 8.756, 19.608], [2.885, 1.105, 23.795], [1.836, 9.41, 14.278], [8.076, 7.121, 18.008], [2.883, 10.171, 22.268], [6.389, 10.17, 22.266], [2.931, 2.108, 19.88], [4.636, 3.507, 21.789], [6.282, 4.677, 20.151], [6.388, 8.797, 23.736], [9.886, 8.796, 23.747], [8.147, 8.759, 21.784], [2.512, 7.794, 16.611], [2.884, 6.358, 23.796], [6.456, 9.996, 20.088], [4.636, 0.782, 21.98], [9.884, 4.916, 22.272], [8.136, 6.034, 21.976], [6.387, 1.105, 23.794], [2.878, 9.934, 20.046], [8.106, 8.626, 19.653], [4.636, 7.504, 23.368], [2.922, 6.158, 17.77], [1.128, 8.758, 21.784], [8.138, 3.509, 21.787], [9.784, 9.865, 20.123], [9.524, 3.533, 16.168], [6.443, 2.166, 19.802], [1.135, 0.785, 21.979], [2.883, 4.918, 22.274], [4.635, 6.032, 21.981], [1.324, 3.496, 19.599], [8.244, 4.737, 18.476], [6.388, 3.546, 23.742], [1.648, 2.41, 17.727], [8.138, 0.785, 21.976], [10.13, 2.314, 19.281], [2.807, 7.456, 19.418], [1.135, 3.507, 21.792], [2.882, 8.797, 23.736], [6.386, 6.356, 23.795], [8.138, 2.252, 23.37], [6.386, 4.918, 22.271], [6.398, 5.822, 18.512], [4.637, 8.757, 21.784], [8.178, 6.302, 15.349], [6.324, 7.417, 19.864], [7.942, 8.164, 16.211], [9.794, 7.34, 20.09], [10.03, 4.643, 20.186], [1.185, 5.127, 18.207], [8.137, 7.504, 23.367], [4.682, 9.884, 18.12], [9.882, 3.544, 23.746], [10.192, 1.977, 17.154], [2.91, 0.758, 18.32], [1.132, 7.505, 23.369], [2.943, 4.641, 20.205], [9.883, 6.353, 23.797], [9.886, 10.166, 22.27], [9.886, 1.101, 23.797], [1.134, 6.033, 21.98], [4.562, 8.493, 19.642], [1.146, 10.207, 18.105], [5.731, 4.302, 14.324], [9.868, 6.042, 18.63], [2.886, 3.547, 23.747], [1.135, 2.251, 23.374], [0.924, 9.243, 16.251], [6.187, 8.835, 15.575], [6.454, 4.613, 16.757], [4.309, 8.778, 16.221], [2.294, 1.18, 14.374], [4.002, 5.482, 13.902], [5.668, 2.33, 13.811], [4.866, 7.268, 17.73], [4.744, 3.561, 16.408], [9.603, 8.91, 15.574], [4.667, 2.051, 17.913], [0.509, 0.836, 15.72], [6.497, 0.72, 18.349], [1.843, 2.306, 12.615], [6.236, 2.006, 15.575], [7.888, 4.389, 15.348], [3.469, 5.155, 16.002], [4.492, 4.714, 18.265], [3.73, 7.615, 14.332], [4.262, 0.904, 12.97], [3.141, 0.004, 16.237], [0.304, 7.793, 17.856], [7.732, 9.608, 17.854]]}, "structure_after_r2SCAN": {"cell_angstrom": [10.5, 10.5, 29.0], "elements": "O Si Si O O Si Si O O Si O O Si O O O O O Si O O O O O O O O O Si O O Si O O O Si Si O O O Si O O O Si O O Si O O Si Si Si O Si O O O O Si O O Si Si Si O Si Si O O O O Hf Hf O Hf Hf O O O Hf Hf O O O O O O O O O O Hf O O O Hf Hf Hf O O O O O O Hf O Hf O O O O O O O O O Hf Hf Hf O O O Hf O O O Hf O O Hf Hf Hf O O Hf O O Hf O O Hf O Hf Zr O O Zr Lu Lu Zr O Zr O O O Zr O O Zr O O O O O O O", "tags": "10001011111010010011000010101010111011110000100001011100011010100010011012111211221212221212222112122111222112121122222121111112121121222211112211111111111111111111111", "positions_angstrom": [[10.201, 0.075, 9.96], [2.773, 7.508, 6.084], [5.548, 6.995, 6.888], [3.584, 1.217, 7.829], [2.572, 2.669, 9.921], [3.217, 6.475, 8.595], [10.146, 5.016, 10.647], [5.051, 6.308, 12.221], [3.495, 0.27, 10.328], [4.225, 10.354, 11.719], [7.604, 2.636, 9.253], [2.497, 7.604, 7.684], [2.223, 3.331, 11.386], [8.548, 8.969, 5.926], [0.393, 4.509, 6.663], [0.174, 9.208, 12.131], [6.854, 7.806, 7.4], [10.115, 5.268, 9.026], [3.647, 1.578, 9.412], [3.409, 9.056, 12.092], [9.142, 8.653, 8.497], [6.147, 5.694, 6.127], [2.276, 0.732, 5.697], [8.913, 0.657, 7.464], [1.063, 4.406, 11.064], [10.33, 0.14, 5.319], [9.754, 1.488, 12.088], [8.212, 4.478, 7.37], [9.81, 10.437, 11.553], [4.796, 1.503, 5.547], [9.027, 3.941, 11.228], [2.027, 4.667, 6.617], [3.374, 6.268, 10.186], [8.321, 9.884, 11.905], [5.124, 2.11, 9.828], [0.05, 9.358, 8.917], [6.083, 3.324, 9.397], [3.869, 2.82, 14.685], [5.75, 9.922, 11.443], [1.726, 7.267, 12.513], [6.69, 4.342, 6.827], [7.545, 0.778, 5.203], [4.416, 7.71, 5.932], [2.776, 3.269, 6.207], [7.113, 0.162, 11.208], [5.593, 3.934, 7.97], [2.401, 5.958, 5.649], [9.656, 5.201, 7.479], [9.346, 6.672, 6.868], [7.166, 1.736, 11.816], [8.824, 0.057, 5.932], [4.509, 5.427, 11.048], [0.588, 7.775, 11.433], [0.864, 8.255, 9.869], [1.202, 10.078, 6.024], [2.55, 5.073, 8.105], [4.798, 6.534, 8.249], [10.051, 6.509, 11.323], [8.078, 3.192, 13.569], [6.364, 1.635, 5.96], [5.764, 4.56, 10.399], [6.475, 1.238, 7.542], [8.604, 2.654, 12.155], [3.366, 1.736, 6.314], [7.773, 1.135, 8.526], [0.888, 9.844, 7.615], [2.698, 8.336, 13.325], [8.456, 7.984, 7.192], [6.737, 3.186, 5.715], [3.549, 4.267, 11.847], [7.458, 0.072, 9.644], [1.851, 8.677, 5.431], [4.728, 3.397, 19.649], [4.762, 2.376, 23.242], [8.284, 1.927, 17.812], [8.418, 3.264, 19.531], [1.059, 8.867, 19.498], [3.011, 1.228, 23.666], [1.929, 9.454, 14.201], [8.195, 7.238, 17.897], [3.009, 10.293, 22.139], [6.515, 10.292, 22.137], [3.042, 2.229, 19.771], [4.762, 3.629, 21.661], [6.435, 4.777, 20.023], [6.514, 8.919, 23.607], [10.012, 8.918, 23.619], [8.273, 8.881, 21.656], [2.622, 7.88, 16.561], [3.01, 6.48, 23.668], [6.578, 10.111, 19.953], [4.762, 0.904, 21.852], [10.01, 5.038, 22.143], [8.262, 6.157, 21.848], [6.513, 1.227, 23.666], [3.013, 10.058, 19.926], [8.229, 8.75, 19.527], [4.762, 7.626, 23.239], [3.042, 6.236, 17.734], [1.254, 8.88, 21.656], [8.264, 3.631, 21.659], [9.903, 9.984, 19.986], [9.667, 3.612, 16.053], [6.563, 2.275, 19.671], [1.261, 0.908, 21.85], [3.009, 5.04, 22.146], [4.761, 6.154, 21.853], [1.438, 3.61, 19.48], [8.373, 4.837, 18.317], [6.514, 3.668, 23.614], [1.77, 2.517, 17.611], [8.264, 0.907, 21.847], [10.25, 2.427, 19.173], [2.925, 7.585, 19.325], [1.261, 3.629, 21.663], [3.008, 8.92, 23.607], [6.512, 6.479, 23.666], [8.264, 2.374, 23.241], [6.512, 5.041, 22.143], [6.525, 5.934, 18.401], [4.763, 8.879, 21.656], [8.36, 6.383, 15.283], [6.455, 7.524, 19.75], [8.072, 8.27, 16.101], [9.916, 7.45, 19.973], [10.141, 4.759, 20.057], [1.282, 5.238, 18.075], [8.264, 7.626, 23.239], [4.803, 9.979, 17.996], [10.008, 3.666, 23.617], [10.316, 2.059, 17.062], [3.029, 0.861, 18.218], [1.258, 7.628, 23.24], [3.058, 4.778, 20.051], [10.009, 6.475, 23.668], [10.012, 10.288, 22.141], [10.012, 1.223, 23.668], [1.26, 6.155, 21.852], [4.701, 8.614, 19.533], [1.263, 10.319, 18.003], [5.813, 4.331, 14.285], [9.978, 6.154, 18.51], [3.012, 3.669, 23.618], [1.261, 2.374, 23.245], [1.028, 9.31, 16.174], [6.28, 8.826, 15.454], [6.562, 4.708, 16.647], [4.412, 8.837, 16.138], [2.393, 1.249, 14.341], [4.038, 5.464, 13.86], [5.756, 2.352, 13.789], [4.979, 7.359, 17.64], [4.848, 3.657, 16.333], [9.718, 9.008, 15.432], [4.773, 2.146, 17.822], [0.605, 0.902, 15.632], [6.612, 0.841, 18.203], [1.886, 2.323, 12.552], [6.273, 1.981, 15.554], [8.031, 4.492, 15.289], [3.562, 5.24, 15.957], [4.636, 4.812, 18.171], [3.778, 7.612, 14.282], [4.323, 0.91, 12.951], [3.251, 0.091, 16.135], [0.397, 7.919, 17.744], [7.845, 9.718, 17.71]]}, "run_times": ["melt and quench of 2 cells with the learned potential PET-MAD, 64 runs (167 atoms): 2,313 to 8,141 s each on 4 vCPUs (AMD EPYC, Intel Xeon).", "r²SCAN relaxation, 128 runs (167 atoms): 123 to 738 s each on 16 vCPUs (AMD EPYC, Intel Xeon).", "HSE06 single point, 4 runs (167 atoms): 659 to 696 s each on 16 vCPUs (AMD EPYC)."]}